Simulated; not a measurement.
{"formula": "CaGa2O4", "space_group": "Fd-3m", "property": "lattice thermal conductivity", "of": {"temperature_K": 300}, "method": {"name": "the phonons' Boltzmann equation with three-phonon, four-phonon and isotope scattering, and wave-like tunnelling between branches, on forces from r²SCAN", "program": "The DFT code, phono3py 4.13 and FourPhonon 1.3, with our own scripts for the force constants", "known_error": "In our test of r²SCAN near 300 K on 7 crystals with such strongly damped phonons, it was typically a factor of 1.4 from the measured value, and mostly too low."}, "notes": ["The crystal is taken as perfectly ordered, and any mixing of its elements on one kind of site, as in a solid solution, would usually lower the conductivity, and greatly if their masses differ widely.", "The conductivity is a mean over directions, for the perfect lattice as it is at 0 K, whether or not that survives to this temperature.", "The force constants were fitted to the forces in 44 randomly displaced supercells, with Born charges found by perturbation theory with r²SCAN.", "The strongest bonds set the cubic forces' share, which says little of a loosely held atom.", "The carriers' medians are weighted by the heat that each mode carries, and that of the free path needn't be the product of the other two. These medians follow whichever modes still carry the heat, so more scattering can raise them.", "Branches are counted from the lowest at each wavevector.", "The phonons' mesh has 729 wavevectors, and a listed mode's share of the heat is that of all its equivalent wavevectors together. The modes nearest Γ also stand for the longer waves that the mesh misses, so their shares, and those of the lowest frequencies, depend on the mesh.", "Tunnelling between branches is in the conductivity, and is left out of the shares of the heat and of the medians.", "Wavevectors q are in the reciprocal axes of the conventional cell.", "The remaining notes are on the crystal's structure and ground state.", "The gap in r²SCAN is typically 20 to 30% too narrow, by our tests."], "caution": "Some of these results are doubtful; see the notes after them.", "structure": {"origin_choice": 2, "cell": {"a": 8.689}, "sites": [["Ca", "8a", 0.125, 0.125, 0.125], ["Ga", "16d", 0.5, 0.5, 0.5], ["O", "32e", 0.2685, 0.2685, 0.2685]], "relaxed_in": "r²SCAN", "starting_structure": "a calculated one from the Open Quantum Materials Database"}, "values": {"conductivity_W_per_m_K": 6.5, "isotopically_pure_conductivity_W_per_m_K": 6.5, "conductivity_in_100_nm_grains_W_per_m_K": 4.5, "frequency_below_which_heat_is_carried_in_100_nm_grains_cm-1": {"50%": 81, "90%": 241}, "percent_of_heat_by_the_lowest_three_branches_in_100_nm_grains": 75, "lattice_thermal_diffusivity_mm2_per_s": 2.3, "isochoric_heat_capacity_MJ_per_m3_K": 2.76, "heat_carriers": {"median_free_path_nm": 35, "median_speed_km_per_s": 3.8, "median_lifetime_ps": 7.6, "percent_of_heat_capacity_that_carries_half_the_heat": 0.64}, "frequency_below_which_heat_is_carried_cm-1": {"50%": 58, "90%": 201}, "percent_of_heat_by_frequency_cm-1": {"0 to 50": 30, "50 to 100": 45, "100 to 150": 10, "150 to 200": 4, "200 to 250": 4, "250 to 300": 3, "over 300": 3}, "percent_of_heat_by_branch": {"1": 23, "2": 31, "3": 29, "4": 1, "5": 1, "6": 2, "7 to 42": 13}, "modes_that_carry_the_most_heat": [{"branch": 3, "at": "q = (1/9, 1/9, 1/9)", "equivalent_wavevectors": 8, "frequency_cm-1": 54, "speed_km_per_s": 7.2, "lifetime_ps": 29, "percent_of_heat": 13.3}, {"branch": 1, "at": "q = (2/9, 0, 0)", "equivalent_wavevectors": 6, "frequency_cm-1": 34, "speed_km_per_s": 3.8, "lifetime_ps": 46, "percent_of_heat": 4.2}, {"branch": 2, "at": "q = (2/9, 0, 0)", "equivalent_wavevectors": 6, "frequency_cm-1": 34, "speed_km_per_s": 3.8, "lifetime_ps": 46, "percent_of_heat": 4.2}, {"branch": 3, "at": "q = (2/9, 0, 0)", "equivalent_wavevectors": 6, "frequency_cm-1": 52, "speed_km_per_s": 6.1, "lifetime_ps": 18, "percent_of_heat": 4.2}, {"branch": 1, "at": "q = (1/3, 1/9, 1/9)", "equivalent_wavevectors": 24, "frequency_cm-1": 43, "speed_km_per_s": 4.1, "lifetime_ps": 12, "percent_of_heat": 4.1}, {"branch": 3, "at": "q = (1/3, 1/9, 1/9)", "equivalent_wavevectors": 24, "frequency_cm-1": 93, "speed_km_per_s": 5.9, "lifetime_ps": 5.8, "percent_of_heat": 3.9}, {"branch": 2, "at": "q = (2/9, 2/9, 0)", "equivalent_wavevectors": 12, "frequency_cm-1": 49, "speed_km_per_s": 4.0, "lifetime_ps": 22, "percent_of_heat": 3.7}, {"branch": 3, "at": "q = (2/9, 2/9, 0)", "equivalent_wavevectors": 12, "frequency_cm-1": 82, "speed_km_per_s": 6.0, "lifetime_ps": 8.9, "percent_of_heat": 3.3}], "heat_capacity_weighted_anharmonic_linewidth_percent_of_frequency": 4.8, "cubic_forces_at_classical_thermal_displacements_percent_of_harmonic": 15, "four_phonon_percent_of_heat_carrying_phonons_scattering": 4, "tunnelling_percent_of_conductivity": 14}, "ground_state": {"method": "r²SCAN", "program": "dft", "energy_above_hull_meV_per_atom": 93, "magnetic_order": "none"}, "notes_on_the_results": {"notes": ["The conductivity would be 4% higher without four-phonon scattering, and unchanged in the relaxation-time approximation.", "Our own correction for the longest sound waves, which phono3py's mesh samples poorly, gives 13% of the conductivity.", "The grains' walls are taken to scatter every phonon. The conductivity in grains includes 0.81 W/(m K) of tunnelling, which was calculated again with the walls' scattering added to the modes' widths.", "Tunnelling isn't calculated again for the mean values without four-phonon scattering and with one isotope of each element, but is held at 0.91 W/(m K).", "By the fitted force constants, the lowest optical mode at Γ is 144 cm⁻¹, with 95% of its kinetic energy on Ga; and the lowest mode of the waves that double the cell, at L, is 68 cm⁻¹, moving the atoms mostly across the wavevector, with 61% of its kinetic energy on Ga, 27% on O and 12% on Ca. A mode can be low because its atoms are heavy, so these shares needn't show which atom is held most loosely.", "At 300 K its phonons are strongly damped. Heat then also shifts their frequencies, which is left out, and can change the value by a third or more.", "A separate calculation of its harmonic spectrum, by frozen waves, found no imaginary mode at its own wavevectors.", "The remaining notes are on the crystal's structure and ground state.", "The crystal lies 93 meV per atom above another structure of this formula, a measured one (COD 2002270) in space group Pna2_1."]}, "run_times": {"this_property": ["Drawing of randomly displaced supercells: 1 s on 4 vCPUs (AMD EPYC).", "r²SCAN single point, 30 runs: from 16 s (42 atoms, 4 k-points) to 40 s (42 atoms, 12 k-points) on 4 vCPUs (Intel Xeon), summing to 15 min.", "r²SCAN single point, 18 runs: from 9 s (56 atoms, 2×2×2 k-mesh) to 31 s (70 atoms, 12 k-points) on 16 vCPUs (Intel Xeon), summing to 4.3 min.", "r²SCAN DFPT permittivity and Born charges with their ground state (14 atoms, 4×4×4 k-mesh, further k-points of its own for the field's response): 25 s on 4 vCPUs (Intel Xeon).", "phono3py and FourPhonon, phonon Boltzmann transport with three-phonon scattering and randomly sampled four-phonon processes, after a fit of force constants to given forces (14 atoms, 729 three-phonon q-points): 99 s on 16 vCPUs (Intel Xeon).", "Together these used 2.6 vCPU-hours."]}}